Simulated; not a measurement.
{"material": "amorphous Ta₇₂Hf₁₅Zr₁₃ oxide", "nominal_atomic_percent": {"Hf": 4.46, "O": 70.24, "Ta": 21.43, "Zr": 3.87}, "how_its_cells_were_made": "The learned potential PET-MAD-S 1.6 cooled 6 melts of about 102 atoms (starting temperature 4200 to 4400 K) at 92 to 97 K/ps, with its pressure corrected to DFT's, to 45% of their starting temperature, and then to 300 K in a few ps. VASP, in r²SCAN+rVV10 without spin, then relaxed each glass's atoms and volume at 0 K. Springs kept the hot anions from pairing. So fast a quench leaves more disorder than a real glass has, and the composition may really crystallise or unmix.", "cell": "Number 3 of 6. One cell's values scatter about the glass's.", "atoms_in_the_cell": {"Hf": 4, "O": 71, "Ta": 22, "Zr": 4}, "structure": {"method": "A learned potential's quench, last relaxed in r²SCAN+rVV10 by our DFT code.", "cubic_cell_side_angstrom": 11.032, "positions_angstrom": {"Hf": [[2.01, 6.34, 2.2], [7.77, 1.67, 5.53], [6.95, 7.53, 3.89], [1.45, 1.42, 8.24]], "O": [[0.75, 3.17, 7.17], [6.52, 6.59, 10.32], [10.83, 4.83, 8.76], [7.47, 2.49, 3.57], [0.58, 5.94, 6.63], [3.01, 4.61, 6.59], [3.27, 9.9, 3.5], [1.12, 2.5, 1.87], [3.3, 1.62, 0.26], [7.2, 5.61, 4.64], [6.57, 3.43, 5.68], [1.86, 8.9, 10.42], [8.93, 7.67, 3.44], [10.01, 8.58, 6.17], [8.61, 10.91, 6.31], [0.37, 5.16, 2.64], [0.42, 0.48, 6.9], [5.41, 6.15, 6.65], [1.65, 10.79, 1.34], [2.93, 7.52, 6.32], [6.9, 5.11, 2.04], [1.21, 8.12, 2.44], [0.97, 0.44, 4.07], [1.05, 9.1, 4.97], [8.95, 2.8, 6.9], [4.05, 1.61, 4.32], [8.47, 2.2, 9.61], [7.14, 7.79, 1.7], [2.32, 6.17, 9.03], [4.99, 6.79, 4.01], [1.59, 3.1, 4.44], [0.5, 2.13, 10.02], [7.56, 7.8, 8.1], [5.98, 3.37, 10.66], [3.61, 7.1, 1.08], [9.37, 1.09, 4.22], [8.74, 5.57, 6.94], [10.19, 4.04, 4.88], [5.2, 0.37, 2.09], [7.18, 1.63, 1.13], [0.98, 8.74, 7.93], [10.19, 9.27, 0.3], [0.25, 4.22, 0.18], [8.82, 4.8, 10.78], [0.9, 10.88, 9.6], [6.57, 0.36, 4.65], [5.76, 9.83, 8.16], [4.99, 3.15, 2.14], [2.39, 6.09, 4.13], [1.12, 6.57, 0.24], [4.15, 9.8, 0.23], [3.24, 1.85, 6.97], [2.44, 3.44, 9.27], [4.35, 7.78, 9.3], [9.76, 0.93, 0.98], [4.36, 4.25, 4.61], [9.3, 9.81, 8.62], [5.73, 9.21, 3.39], [10.35, 9.86, 3.04], [6.61, 4.18, 8.22], [7.24, 8.5, 5.57], [7.94, 10.26, 2.09], [2.76, 4.59, 1.03], [9.4, 6.91, 0.86], [10.4, 7.38, 9.37], [5.48, 1.14, 9.69], [9.54, 3.04, 2.16], [4.42, 10.63, 6.07], [6.32, 1.51, 7.37], [6.81, 9.33, 10.63], [3.17, 0.23, 8.87]], "Ta": [[1.94, 3.15, 0.31], [7.63, 6.06, 0.67], [8.41, 9.1, 6.9], [6.93, 5.1, 6.56], [8.56, 1.16, 2.37], [1.76, 4.7, 8.05], [6.2, 8.26, 9.29], [6.74, 2.55, 9.11], [10.79, 9.3, 9.54], [1.06, 7.81, 6.38], [2.9, 7.36, 10.43], [4.84, 10.85, 4.22], [4.81, 0.35, 7.8], [2.61, 10.73, 10.79], [0.05, 3.5, 3.23], [3.16, 2.89, 5.35], [10.53, 5.9, 10.48], [9.26, 8.79, 1.97], [1.47, 9.92, 3.06], [10.1, 4.23, 6.75], [3.85, 6.16, 5.31], [5.3, 1.98, 0.81]], "Zr": [[10.63, 10.72, 5.3], [6.2, 4.01, 3.61], [5.9, 9.61, 1.42], [9.87, 2.66, 10.99]]}}, "density": {"method": "The volume that VASP's r²SCAN+rVV10 gave after the learned potential's quench.", "known_error": "It was 4% from the measured density (root mean square) in 45 oxide glasses and dense films.", "g_per_cm3": 7.66}, "thermal_conductivity": {"method": "Calculated by the harmonic theory of Allen and Feldman, in r²SCAN+rVV10 without spin, by our plane-wave PAW DFT code. That relaxed the cell's atoms again at its volume, to 0.003 eV/Å, and found its force constants by perturbation theory, at 500 eV and Γ. They were interpolated to 4×4×4 wavevectors, with the long-ranged forces of the Born charges. A mode's diffusivity sums its couplings to the others by the heat flux, and we gave that sum's delta function a Gaussian's standard deviation of 1.1 meV, which is four spacings of the lower half of the modes. The modes have Bose–Einstein statistics, and the structure is frozen at every temperature. Anharmonicity, the long free paths of sound waves, any electrons' heat and a film's interfaces are left out.", "known_error": "It usually reads low, and it failed its check on films. For about 55 bulk oxide glasses at room temperature, it gave a median 0.8 of the measured value, and 0.65 to 1.1 for eight in ten. About a quarter of those were measured as diffusivities, which we multiplied by our own heat capacities. For 19 oxide and nitride films the median was 0.8 too, but that range was 0.5 to 1.6, and it predicted the changes between one laboratory's films no better than assuming none. In–Zn and In–Ga–Zn oxides read 0.45 to 0.75, and no oxide of Hf or Zr could be checked. Other temperatures are nearly unchecked, and the cold values can be much lower still, as Si₃N₄'s was at 100 K.", "at_300_k_w_per_m_k": 0.75, "along_x_y_and_z_at_300_k_w_per_m_k": [0.742, 0.693, 0.815], "by_temperature_w_per_m_k": {"100 K": 0.385, "150 K": 0.521, "200 K": 0.621, "250 K": 0.695, "300 K": 0.75, "400 K": 0.822, "500 K": 0.865, "600 K": 0.891}}, "dielectric_response": {"method": "Perturbation theory in r²SCAN+rVV10 by our DFT code, on a shifted 2×2×2 mesh, with the ions' part from the harmonic modes at Γ. One soft mode can dominate that part in a cell.", "known_error": "These weren't themselves checked against measurements. In 356 oxide cells both constants were a median 2% above those of a method in VASP, whose static constant erred by about 25% against measured oxides. That one was 1.6 to 1.8 times too high for five of nine films with much La or Zr, and only 0.4 to 0.6 of the four highest measured constants, those of Nb₂O₅, SrTa₂O₆, LaLuO₃ and a bismuth borate.", "electronic_dielectric_constant": 4.42, "static_dielectric_constant": 21.3, "mean_born_charges_e": {"Hf": 5.57, "O": -2.51, "Ta": 6.14, "Zr": 5.29}}, "run_times": ["r²SCAN+rVV10 relaxation, perturbation theory with a field and Allen–Feldman sums in our DFT code (101 atoms): 591 s on 16 vCPUs (AMD EPYC)."]}